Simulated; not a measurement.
{"formula": "Pd3CuZn6", "space_group": "P2_1/m", "property": "plasma frequency and Fermi velocity", "method": {"name": "r²SCAN", "program": "The DFT code and BoltzTraP2 26.3.1", "known_error": "In our tests on 28 metals, its plasma frequencies missed the measured ones by 13% in the median and were mostly too high, most of all in the magnets Fe and FeSn, at 1.7 and 2.6 times the measured."}, "notes": ["BoltzTraP2 interpolated the bands from 11802 irreducible k-points. The sums over the Fermi surface are at 300 K, without spin–orbit coupling. The plasma frequency is Drude's, unscreened. All electrons are taken to have one mean free path λ, which isn't calculated. Correlations that make electrons heavier are left out."], "values": {"plasma_frequency_eV": 6.29, "rms_fermi_velocity_1e5_m_per_s": 8.44, "resistivity_times_mean_free_path_1e-16_ohm_m2": 11.2, "lowest_plasma_frequency_eV": 5.06, "highest_plasma_frequency_eV": 7.7, "resistivity_times_mean_free_path_along_best_axis_1e-16_ohm_m2": 7.93, "resistivity_times_mean_free_path_along_worst_axis_1e-16_ohm_m2": 15.7}, "structure": {"cell": {"a": 7.163, "b": 4.355, "c": 9.427, "beta": 111.49}, "sites": [["Pd", "2e", 0.0791, 0.25, 0.2221], ["Pd", "2e", 0.2985, 0.25, 0.0193], ["Pd", "2e", 0.6714, 0.25, 0.6195], ["Cu", "2e", 0.8938, 0.25, 0.4318], ["Zn", "2e", 0.0798, 0.25, 0.7154], ["Zn", "2e", 0.2749, 0.25, 0.5222], ["Zn", "2e", 0.4888, 0.25, 0.3245], ["Zn", "2e", 0.5, 0.25, 0.8314], ["Zn", "2e", 0.697, 0.25, 0.1399], ["Zn", "2e", 0.8939, 0.25, 0.9239]], "relaxed_in": "r²SCAN", "starting_structure": "a calculated one from the Alexandria database"}, "ground_state": {"method": "r²SCAN", "program": "dft", "energy_above_hull_meV_per_atom": 28, "magnetic_order": "none"}, "notes_on_the_results": {"notes": ["The plasma frequency is 7.70 eV along b, 5.79 at 3° from [101] and 5.06 at 13° from [10−1], with a root mean square of 6.29. On their own k-mesh, these sums have 0.29 states per eV and atom at the Fermi level.", "The resistivity times λ is 7.93 × 10⁻¹⁶ Ω m² along b, 12.7 at 4° from [101] and 15.7 at 13° from [10−1], with a harmonic mean of 11.2."]}, "run_times": {"this_property": ["r²SCAN single point with band energies, 33 runs (20 atoms, 168 k-points): from 28 s (bands at 216 k-points) to 2.1 min (bands at 738 k-points) on 16 vCPUs, summing to 39 min.", "BoltzTraP2, band interpolation and Boltzmann transport, 4 runs (20 atoms): from 6 s (11 bands, 80 irreducible k-points) to 25 s (12 bands, 1,552 irreducible k-points) on 4 vCPUs (AMD EPYC), summing to 64 s.", "BoltzTraP2, band interpolation and Boltzmann transport, 2 runs (20 atoms, 12 bands): 46 s (4,230 irreducible k-points) and 6.1 min (11,802 irreducible k-points) on 32 vCPUs (AMD EPYC).", "Together these used 14 vCPU-hours."]}}